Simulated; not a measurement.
{"formula": "NaV2O5", "space_group": "Pmn2_1", "property": "band gap", "method": {"name": "HSE06, without phonons or spin–orbit coupling", "program": "dft", "known_error": "In our tests on seven magnetic oxides of Ti or V, HSE06's gap was 0.9 to 2.2 eV wider than the measured one."}, "notes": ["Whether the gap is direct is judged in the zone of the magnetic cell, which is twice as large as the crystal's primitive cell and folds its bands.", "HSE06 can hold up moments and open a false gap in a compound that is really a metal, as many with one d electron or a mixed valence are.", "The remaining notes are on the crystal's structure and ground state.", "r²SCAN+U can choose the wrong magnetic order, or give one to a crystal that really has none.", "A U can give moments to a compound with one d electron that really has none, as it does the metal SrVO₃, and VO₂, whose ions really pair."], "values": {"band_gap_eV": 2.11, "gap_type": "indirect", "least_direct_gap_eV": 2.21, "sizes_of_the_largest_moments_within_atomic_spheres_μB": {"V": 0.64}}, "measured": ["Measured on NaV2O5 (Pmmn): optical gap 0.9 eV (single crystal, 300 K, ellipsometry)."], "structure": {"cell": {"a": 3.592, "b": 4.828, "c": 11.264}, "sites": [["Na", "2a", 0, 0.1389, 0], ["V", "2a", 0, 0.388, 0.3529], ["V", "2a", 0, 0.3943, 0.6556], ["O", "2a", 0, 0.0567, 0.372], ["O", "2a", 0, 0.0639, 0.6392], ["O", "2a", 0, 0.4834, 0.8268], ["O", "2a", 0, 0.4901, 0.1825], ["O", "2a", 0, 0.5211, 0.5087]], "relaxed_in": "r²SCAN+U (U = 1 eV on V)", "starting_structure": "a calculated one from the Materials Project"}, "ground_state": {"method": "r²SCAN+U", "program": "dft", "energy_above_hull_meV_per_atom": 0, "band_gap_eV": 1.04, "magnetic_order": "antiferromagnetic"}, "run_times": {"this_property": ["HSE06 single point with band energies (32 atoms, 18 k-points, bands at 6 k-points, spin-polarised): 2.6 min on 16 vCPUs (AMD EPYC)."]}}